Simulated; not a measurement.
{"formula": "PtAgAu2", "space_group": "P4/mmm", "property": "plasma frequency and Fermi velocity", "method": {"name": "r²SCAN", "program": "The DFT code and BoltzTraP2 26.3.1", "known_error": "In our tests on 28 metals, its plasma frequencies missed the measured ones by 13% in the median and were mostly too high, most of all in the magnets Fe and FeSn, at 1.7 and 2.6 times the measured."}, "notes": ["BoltzTraP2 interpolated the bands from 288 irreducible k-points. The sums over the Fermi surface are at 300 K, without spin–orbit coupling. The plasma frequency is Drude's, unscreened. All electrons are taken to have one mean free path λ, which isn't calculated. Correlations that make electrons heavier are left out."], "values": {"plasma_frequency_eV": 7.12, "rms_fermi_velocity_1e5_m_per_s": 9.13, "resistivity_times_mean_free_path_1e-16_ohm_m2": 9.3, "lowest_plasma_frequency_eV": 6.54, "highest_plasma_frequency_eV": 7.39, "resistivity_times_mean_free_path_along_best_axis_1e-16_ohm_m2": 8.28, "resistivity_times_mean_free_path_along_worst_axis_1e-16_ohm_m2": 12.3}, "structure": {"cell": {"a": 2.852, "c": 8.255}, "sites": [["Pt", "1a", 0, 0, 0], ["Ag", "1b", 0, 0, 0.5], ["Au", "2h", 0.5, 0.5, 0.2451]], "relaxed_in": "r²SCAN", "starting_structure": "a calculated one from the Alexandria database"}, "ground_state": {"method": "r²SCAN", "program": "dft", "energy_above_hull_meV_per_atom": 38, "magnetic_order": "none"}, "notes_on_the_results": {"notes": ["The plasma frequency is 7.39 eV in the ab plane and 6.54 along c, with a root mean square of 7.12. On their own k-mesh, these sums have 0.39 states per eV and atom at the Fermi level.", "The resistivity times λ is 8.28 × 10⁻¹⁶ Ω m² in the ab plane and 12.3 along c, with a harmonic mean of 9.30."]}, "run_times": {"this_property": ["r²SCAN single point with band energies, 3 runs (4 atoms, 726 k-points): from 12 s (bands at 115 k-points) to 21 s (bands at 320 k-points) on 4 vCPUs (Intel Xeon), summing to 47 s.", "BoltzTraP2, band interpolation and Boltzmann transport, 2 runs (4 atoms, 5 bands): 13 s (115 irreducible k-points) and 14 s (288 irreducible k-points) on 4 vCPUs (Intel Xeon).", "Together these used 4.9 vCPU-minutes."]}}